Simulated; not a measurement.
{"formula": "AuCr4S8", "space_group": "F-43m", "property": "electric field gradients and quadrupole couplings", "method": {"name": "r²SCAN", "program": "dft", "known_error": "In our tests on 74 crystals, none a known magnet or with a U, 83 quadrupole couplings lay typically 10% from the measured ones, but small ones can be far off, and in four salts with nearly degenerate d orbitals Fe's Mössbauer splittings were mostly 1.6 to 3 times too large."}, "notes": ["The gradients are for atoms at rest. Vzz is the tensor's principal value of largest size. A coupling is the size of eQVzz/h, for the isotope's tabulated quadrupole moment Q (Stone, IAEA, INDC(NDS)-0833, 2021). A site's number counts its element's sites in the structure's order.", "Spin–orbit coupling is left out, which can move the gradients at and beside Au. In our tests it moved some heavy elements' by next to nothing, and Bi's in Bi₂Se₃ by over half.", "The gradients are those of the magnetic state, whose order, uneven filling of the orbitals or slight distortion can give a site a gradient or an asymmetry that the structure's symmetry forbids. Where it makes a site's atoms differ, the largest is given. An NQR line leaves out the hyperfine field of that order, which would split it.", "The remaining notes are on the crystal's structure and ground state.", "Without a U, r²SCAN can turn an insulating sulfide or selenide with moments into a metal, as r²SCAN did GaV₄S₈ in our tests, though most such metals had no gap in HSE06 either.", "r²SCAN can give a metal moments that are too large, or that the real one lacks, and can choose the wrong order."], "caution": "Some of these results are doubtful; see the notes after them.", "structure": {"cell": {"a": 9.9}, "sites": [["Au", "4a", 0, 0, 0], ["Cr", "16e", 0.3817, 0.3817, 0.3817], ["S", "16e", 0.1388, 0.1388, 0.1388], ["S", "16e", 0.6188, 0.6188, 0.6188]], "relaxed_in": "r²SCAN", "starting_structure": "a guess, made by putting other elements into a known structure and scaling its cell"}, "values": {"sites": {"Au": {"Vzz_1e21_V_per_m2": 0.0}, "Cr": {"Vzz_1e21_V_per_m2": 0.29, "asymmetry": 0.0, "isotope": "53Cr", "quadrupole_coupling_size_MHz": 1.05, "highest_NQR_line_MHz": 0.527}, "S1": {"Vzz_1e21_V_per_m2": 6.18, "asymmetry": 0.0, "Vzz_axis": "along ⟨111⟩ (towards a neighbouring Au)", "isotope": "33S", "quadrupole_coupling_size_MHz": 10.4, "highest_NQR_line_MHz": 5.19}, "S2": {"Vzz_1e21_V_per_m2": -3.16, "asymmetry": 0.0, "Vzz_axis": "along ⟨111⟩", "isotope": "33S", "quadrupole_coupling_size_MHz": 5.31, "highest_NQR_line_MHz": 2.65}}}, "ground_state": {"method": "r²SCAN", "program": "dft", "energy_above_hull_meV_per_atom": 90, "magnetic_order": "ferromagnetic"}, "notes_on_the_results": {"notes": ["By Löwdin's projections, S1's p orbital along the axis of Vzz holds 1.47 electrons, and the two across it 1.57 each on average; S2's p orbital along the axis of Vzz holds 1.57 electrons, and the two across it 1.49 each on average. These counts move charge from anions to cations, so they compare only between sites with like neighbours, and to about 0.03 electron. In our tests an imbalance of under 0.2 electron followed the gradient poorly.", "At Cr, a coarser mesh of k-points may change the gradient by up to a quarter, or by 0.04 × 10²¹ V/m² where it is small."]}, "run_times": {"this_property": ["r²SCAN single point with electric field gradients (13 atoms, 9×9×9 k-mesh, spin-polarised): 16 s on 16 vCPUs (AMD EPYC).", "r²SCAN single point with electric field gradients (13 atoms, 7×7×7 k-mesh, spin-polarised): 46 s on 4 vCPUs (AMD EPYC).", "r²SCAN single point (13 atoms, 7×7×7 k-mesh, spin-polarised): 50 s on 4 vCPUs (AMD EPYC).", "Together these used 11 vCPU-minutes."]}}